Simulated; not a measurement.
{"property": "adsorption energy", "adsorbate": "Sn(NMe2)4", "adsorbate_name": "tetrakis(dimethylamido)tin", "adsorbate_formula": "C8H24N4Sn", "surface": "bare hexagonal La₂O₃(0001)", "series": ["Adsorption of the compounds M(NMe2)4 on bare hexagonal La₂O₃(0001), changing the central atom M", "Adsorption of Sn(NMe2)4 on bare oxides, changing the oxide"], "definition": "The energy of the slab with one adsorbate, less those of the relaxed clean slab and the free adsorbate, so that a negative one means binding. It has no zero-point, thermal or spin–orbit term.", "method": "Plane-wave PAW DFT, with a dipole correction and Gaussian smearing of 0.01 eV, extrapolated to none. r²SCAN+rVV10 relaxed the slabs at a cutoff of 570 eV with the Γ point. rev-vdW-DF2, RPBE-D3, HSE06-D3 and ωB97M-V are self-consistent single points on those structures, at 510 eV (570 for ωB97M-V). D3 is the dftd3 library's, with zero damping for RPBE and Becke–Johnson damping for HSE06. The free adsorbate is in a box, at Γ, relaxed from a conformer that the learned potential OrbMol chose. The DFT code's cutoffs are the middle of a smooth edge, and its single points have its search for lower electronic states. The slab's runs have no spin, and that with the adsorbate was tested for a magnetic state.", "slab": "The slab was cut from the bulk crystal, with 2 layers of five planes, of which the lowest is held. Its back is bare and relaxed. Its cell has 54 O and 36 La, and one adsorbate on one side, which is 0.83 per nm².", "search": "The learned potential PET-MAD with D3 and another learned potential proposed poses from 240 starts and 48 further moves. DFT took a few steps in 10 trials, and went on to relax 2. The search was for the whole molecule, and didn't look for its reactions, whose products may lie much lower. Starts were put in contact, so a barrier may lie between the gas and a structure here.", "known_errors": "Against 25 measured energies of small molecules on bare MgO, TiO₂ and ZnO, r²SCAN+rVV10 passed our check. It missed them by 0.12 eV on average (20% of their mean), always binding too strongly, and changes between like cases by 0.08 eV (23%). The other methods' errors in the energies were 9% in rev-vdW-DF2, 17% in RPBE-D3, 24% in HSE06-D3 and 19% in ωB97M-V. None of those adsorbates had Sn, so this case counts as unchecked. In 76 adsorptions of molecules on silicon and, less often, its oxide and nitride, mostly weak ones, the mean differences from our values corrected to CCSD(T) were 8% (0.05 eV) for r²SCAN+rVV10, 10% for rev-vdW-DF2, 12% for ωB97M-V, 15% for RPBE-D3 and 17% for HSE06-D3. In 70 random cases, two searches that were at least as thorough as this one differed by over 0.05 eV in five (by up to 1.2 eV, or about 50%), and in a sixth only one of them found a minimum with the molecule whole. So a lower structure is missed in a few per cent or more. In 25 cases, 1.3 to 2 times the area moved the energy by 0.02 eV on average (1%), and 0.19 at most. In 27 cases on nine crystalline faces, a slab half as thick again moved it by 0.01 eV on average (1%) and 0.08 at most, but on rutile TiO₂(110) the thickness moved it by up to 0.3 eV (12%).", "adsorption_energy_eV": {"r²SCAN+rVV10": -2.39, "rev-vdW-DF2": -1.94, "RPBE-D3": -1.87, "HSE06-D3": -2.77, "ωB97M-V": -2.42}, "agreement": "The 5 functionals agree on the sign. They span 0.90 eV, or 38% of r²SCAN+rVV10's value.", "log10_of_the_desorption_rate_per_s": {"about": "Only an estimate, which takes the binding energy for the barrier. Its prefactor of 1e16 per second is assumed, and could be off by two or three powers of ten. Each 0.1 eV of error in the energy is about another, and r²SCAN+rVV10 mostly binds too strongly, so the true rate is probably higher, and may lie outside the range. A reaction may come first.", "150 °C": {"r²SCAN+rVV10": -12, "range_over_the_functionals": [-17, -6]}, "300 °C": {"r²SCAN+rVV10": -5, "range_over_the_functionals": [-8, 0]}}, "in_r²SCAN+rVV10": {"geometry": {"about": "A bond here is a distance within 0.4 Å of the sum of two covalent radii, or 0.3 Å with H.", "binding": "3 of its N are each bonded to 1 La of the surface; its Sn is bonded to 1 O of the surface.", "bonds_to_the_surface": {"adsorbate N (which had bonds to 2 C and 1 Sn) to surface La (which had bonds to 6 O)": {"ang": [2.75, 2.77, 2.8], "bond_index_ICOBI": [0.3, 0.29, 0.27]}, "adsorbate Sn (which had bonds to 4 N) to surface O (which had bonds to 3 La)": {"ang": [2.13], "bond_index_ICOBI": [0.44]}}, "height_of_its_lowest_N_over_the_outermost_O_ang": 2.14, "its_most_changed_bonds_free_and_adsorbed_ang": {"Sn–N": [[2.033, 2.141], [2.033, 2.132], [2.033, 2.129], [2.033, 2.103]], "C–N": [[1.451, 1.468], [1.451, 1.467], [1.451, 1.466], [1.45, 1.461]], "C–H": [[1.102, 1.089], [1.091, 1.099], [1.091, 1.099], [1.091, 1.098]]}, "largest_move_in_the_slab_but_for_H_ang": {"O": 0.32}, "shortest_distance_to_its_periodic_images_ang": 4.81}, "parts_of_the_energy_eV": {"straining_the_slab": 0.41, "straining_the_adsorbate": 1.24, "between_its_periodic_images_without_the_slab": -0.01, "joining_the_two_in_those_shapes": -4.03}, "rVV10's_term_within_the_whole_eV": -0.98, "bader_charges_e": {"net_on_the_adsorbate's_atoms": -0.09, "at_its_closest_bonds_before_and_after": {"adsorbate N (which had bonds to 2 C and 1 Sn)": [-1.23, -1.2], "surface La (which had bonds to 6 O)": [2.09, 2.09], "adsorbate Sn (which had bonds to 4 N)": [2.14, 2.2], "surface O (which had bonds to 3 La)": [-1.38, -1.36]}}, "dipole_of_the_free_adsorbate_debye": 0.0, "shift_of_the_vacuum_level_on_adsorption_eV": -0.18, "structure": {"about": "In Å, from the slab's nearest atom, with z along the outward normal.", "cell_ang": [[11.786, 0.0, 0.0], [-5.893, 10.207, 0.0], [0.0, 0.0, 34.0]], "adsorbate": ["Sn -0.01 0.02 2.13", "C 2.70 -1.59 2.51", "N 1.39 -1.57 1.87", "C 0.72 -2.85 2.08", "H 3.22 -0.64 2.39", "H 3.32 -2.36 2.03", "H 2.67 -1.83 3.58", "H 0.47 -3.05 3.13", "H 1.36 -3.66 1.72", "H -0.22 -2.89 1.51", "C -2.86 0.80 2.06", "N -2.08 -0.43 1.84", "C -2.63 -1.48 2.69", "H -2.43 1.63 1.50", "H -2.89 1.09 3.12", "H -3.89 0.65 1.73", "H -3.69 -1.64 2.45", "H -2.11 -2.43 2.52", "H -2.57 -1.24 3.76", "C 2.10 1.99 2.10", "N 0.67 2.01 1.82", "C 0.09 3.15 2.52", "H 2.31 1.80 3.17", "H 2.60 1.21 1.52", "H 2.55 2.96 1.83", "H 0.33 3.17 3.59", "H -1.00 3.19 2.39", "H 0.49 4.08 2.09", "C 0.32 -1.05 5.06", "N 0.04 0.11 4.23", "C -0.89 0.97 4.93", "H 1.04 -1.71 4.59", "H -0.58 -1.64 5.30", "H 0.75 -0.73 6.02", "H -1.18 1.83 4.32", "H -0.43 1.36 5.85", "H -1.81 0.46 5.24"], "nearest_atoms_of_the_slab": ["O 0.00 0.00 0.00", "O 2.01 -3.48 -0.58", "O -4.02 0.01 -0.61", "O 2.02 3.48 -0.56", "O -1.96 -3.40 -0.23", "O 3.93 0.00 -0.25", "O -1.96 3.40 -0.24", "La 0.04 2.30 -0.85", "La -2.00 -1.12 -0.85", "La 1.97 -1.17 -0.85", "La -3.93 2.33 -0.94", "La -0.04 -4.56 -0.93", "La 3.99 2.25 -0.93", "O 5.89 -3.40 -0.22", "La 1.98 5.75 -0.93", "La 4.00 -4.58 -0.94", "La -5.97 -1.17 -0.95"]}}, "orbital_levels_from_the_vacuum_eV": {"about": "A thin slab's edges differ from a thick crystal's, and may be those of either face. An empty level within 1.2 eV of the vacuum is left out.", "r²SCAN+rVV10": {"clean_slab_over_the_whole_zone": {"highest_filled": -5.74, "lowest_empty": -1.34}, "free_adsorbate": {"highest_filled": -4.72}, "clean_slab_on_the_mesh": {"highest_filled": -5.81, "lowest_empty": -1.34}, "with_the_adsorbate_on_the_mesh": {"highest_filled": -4.51, "lowest_empty": -1.24, "shares_of_those_on_the_adsorbate": [0.99, 0.51]}}, "HSE06": {"clean_slab_over_the_whole_zone": {"highest_filled": -6.36}, "free_adsorbate": {"highest_filled": -5.41}, "clean_slab_on_the_mesh": {"highest_filled": -6.44}, "with_the_adsorbate_on_the_mesh": {"highest_filled": -5.13, "shares_of_those_on_the_adsorbate": [0.99]}}}, "runs_below": "They are those on the slab with its adsorbate, and any that ran out of memory. The references' had like inputs, and are left out with their warnings. The first steps were stopped after six on purpose, which the DFT code can call a failure.", "run_times": ["run in the DFT code that needed more memory, 3 runs: 44 to 1,008 s each on 8 vCPUs (AMD EPYC).", "relaxations with a learned potential, and not DFT (127 atoms): 22 s on one shared H100.", "search for poses with the learned potential PET-MAD-S 1.6.0 and D3 (127 atoms): 1,656 s on 16 vCPUs (Intel Xeon).", "r²SCAN+rVV10 first steps from several poses in the DFT code, 3 runs (127 atoms): 326 to 689 s each on 8 vCPUs (AMD EPYC, Intel Xeon).", "r²SCAN+rVV10 relaxation, 2 runs (127 atoms): 106 to 363 s each on 8 vCPUs (AMD EPYC).", "r²SCAN+rVV10 single point (127 atoms): 331 s on 16 vCPUs (Intel Xeon).", "rev-vdW-DF2 and RPBE single points (127 atoms): 174 s on 8 vCPUs (Intel Xeon).", "HSE06 single point (127 atoms): 474 s on 8 vCPUs (AMD EPYC).", "ωB97M-V single point (127 atoms): 1,018 s on 16 vCPUs (AMD EPYC)."]}